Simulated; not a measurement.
{"formula": "Nb2C", "space_group": "Pnma", "property": "core-level binding energy in X-ray photoemission", "of": {"line": "C 1s"}, "method": {"name": "HSE06 without the valence electrons' spin–orbit coupling, with a core electron lifted to the Fermi level on one atom in a supercell of 48 atoms, and the valence electrons relaxed (ΔSCF)", "program": "dft", "known_error": "In our tests without moments, this calculation in HSE06 missed 25 measured lines of B to Ti by 0.45 eV on average, mostly on the low side."}, "notes": ["The energies are the calculation's own, with no measured line to set their scale. In the supercell, the DFT code's search for a lower state of the electrons was off. Satellites, vibrations and surfaces are left out."], "values": {"binding_energy_from_the_fermi_level_eV": 282.15, "counted_from": "the Fermi level"}, "structure": {"cell": {"a": 10.973, "b": 3.093, "c": 4.976}, "sites": [["Nb", "4c", 0.0461, 0.25, 0.246], ["Nb", "4c", 0.2033, 0.25, 0.7348], ["C", "4c", 0.3757, 0.25, 0.4902]], "relaxed_in": "r²SCAN", "starting_structure": "a calculated one from the Materials Project"}, "ground_state": {"method": "r²SCAN", "program": "dft", "energy_above_hull_meV_per_atom": 0, "magnetic_order": "none"}, "notes_on_the_results": {"notes": ["The same calculation in plain r²SCAN gives 282.37 eV. Part of that difference is the core's own, and alike in all of the element's crystals."]}, "run_times": {"this_property": ["HSE06 single point (12 atoms, 180 k-points): 96 s on 16 vCPUs (AMD EPYC).", "HSE06 ΔSCF core-level binding energy from a ground state and a spin-polarised core-hole run (48 atoms, 45 k-points): 39 min on 32 vCPUs (Intel Xeon).", "r²SCAN single point (12 atoms, 180 k-points): 10 s on 4 vCPUs (AMD EPYC).", "r²SCAN ΔSCF core-level binding energy from a ground state and a spin-polarised core-hole run (48 atoms, 45 k-points): 2.9 min on 16 vCPUs (AMD EPYC).", "Together these used 22 vCPU-hours."]}}